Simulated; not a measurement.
{"formula": "Ta2O5", "space_group": "Cm", "property": "point defect", "of": {"defect": "Ti on Ta's site", "site": ["Ta", "2a", 0.4796, 0, 0.4523]}, "method": {"name": "DD-RSH-CAM supercell at one k-point, with the atoms held where r²SCAN left them after a search in PBEsol, and corrected for its size", "program": "Our DFT code for the hybrid's energies, with VASP 6.6.1 for the search and the defect's orbitals, our DFT code for the band gap and the permittivities, and pydefect 0.10.1 for the correction", "known_error": "Four deep acceptors' levels were 0.4 to 1.2 eV deeper than measured. Those checks against measurement, and any on this hybrid's levels in the notes, took its energies from VASP, and weren't repeated with our DFT code's, which are used here."}, "notes": ["Where Ti has a partly filled d or f shell, its levels are less sure, since its structures and spins come from semilocal functionals, and a hybrid too can misplace such a shell.", "This Ti has no valence electron left to give once the defect's charge is −1, so at +1 the further holes are on the host's atoms. Only the nearest neighbours are listed, so longer bonds may be left out.", "The remaining notes are on the crystal's structure and ground state.", "In a wide-gap oxide of Ti, V, Nb, Ta, Mo or W, the gap in r²SCAN is typically 0 to 15% below the measured edge of absorption, by our tests."], "caution": "Some of these results are doubtful; see the notes after them.", "structure": {"cell": {"a": 12.646, "b": 6.989, "c": 7.149, "beta": 121.84}, "sites": [["Ta", "2a", 0, 0, 0], ["Ta", "2a", 0.0483, 0, 0.5536], ["Ta", "2a", 0.4796, 0, 0.4523], ["Ta", "2a", 0.5438, 0, 0.0457], ["Ta", "4b", 0.2739, 0.2641, 0.0405], ["O", "2a", 0.0739, 0, 0.3191], ["O", "2a", 0.3158, 0, 0.161], ["O", "2a", 0.5091, 0, 0.7393], ["O", "2a", 0.5946, 0, 0.3662], ["O", "2a", 0.7285, 0, 0.1449], ["O", "2a", 0.8262, 0, 0.9457], ["O", "2a", 0.9562, 0, 0.7042], ["O", "4b", 0.1249, 0.208, 0.0603], ["O", "4b", 0.165, 0.1949, 0.737], ["O", "4b", 0.4238, 0.2005, 0.9943], ["O", "4b", 0.4255, 0.269, 0.3751]], "relaxed_in": "r²SCAN", "starting_structure": "a calculated one from the Materials Project"}, "values": {"host_band_gap_eV": 5.78, "stable_charges": null, "transition_levels": [{"charges": "+1/0", "above_valence_band_eV": null, "below_conduction_band_eV": null}, {"charges": "0/-1", "above_valence_band_eV": null, "below_conduction_band_eV": null}, {"charges": "-1/-2", "above_valence_band_eV": 4.65, "below_conduction_band_eV": 1.13}]}, "ground_state": {"method": "r²SCAN", "program": "our DFT code", "energy_above_hull_meV_per_atom": 56, "magnetic_order": "none"}, "notes_on_the_results": {"notes": ["Charges from +1 to −2 were calculated, in a supercell of 84 atoms whose images lie 10.0 Å apart. There, at one mean-value k-point, away from Γ, VASP relaxed 13 defect structures with PBEsol, and then, with r²SCAN, the best at each charge that the defect held. A relaxation stops, often at its first step in the second functional, once it is predicted to gain under 4 meV more in the first or 8 meV in the second, and that gain is counted. One that runs out of steps may have up to 50 meV left. The size correction (after Kumagai and Oba) uses a static permittivity of 22 to 33 by axis. Of three sites it is on the one that is lowest at a charge of −1, by 0.40 and 0.80 eV in PBEsol. Its other charges were started only there, and on another site its levels may differ. Of the five sites that Ta has, only three were calculated.", "VASP then ran DD-RSH-CAM on five of the defect's structures and on the perfect cell, with the atoms held. Those are the states that were stable in r²SCAN or might become so, with any other spin that lay lowest in PBEsol but that neither of the two could hold, and the hybrid hasn't tested any other charge. The valence-band top is the perfect cell's highest level, moved by r²SCAN's step from its k-point to the true top, and the gap of 5.8 eV is DD-RSH-CAM's by our DFT code. These values leave out spin–orbit coupling, which narrows the ground state's gap by 0.04 eV. DD-RSH-CAM's share of exact exchange falls from 100% at short range to 21% at long range, which is the inverse of the crystal's electronic permittivity, and is half way between at 0.4 Å. Where a band edge is made of d levels whose shell isn't full, DD-RSH-CAM's gap can be far too wide: by 1 to 3 eV in the monoxides from MnO to NiO (Liu et al., 2020, J. Phys.: Condens. Matter 32, 015502). In our tests it is 0.7 eV too wide in TiO₂, whose shell is empty, and in LiCoO₂, whose cobalt has no moment, it is 6.5 eV where HSE06 gives 4.2. Our DFT code then ran each of VASP's DD-RSH-CAM supercells again, with its own PAW files, starting from VASP's spins, and sought no other spin. The hybrid's energies and forces, the potentials for its size corrections and the perfect cell's levels are all our DFT code's. VASP's runs give only the shapes and heights of the defect's orbitals, which decide whether a state counts, and the atoms' shares of the spin.", "The study in r²SCAN has these doubts. A hole traps itself beside it by 0.75 eV, and in the perfect crystal by 0.72 eV, so the defect hardly binds it, and the energy and levels at a charge of 0 aren't counted. The hybrid ran only on its structures, so a level beside a charge of 0 isn't settled here either.", "As the Fermi level rises through the gap, the defect's charge seems to go from +1 to 0, then −1, then −2. (+1/0) isn't settled, and came out 1.47 eV above the valence-band top and 4.31 eV below the conduction-band bottom. (0/−1) isn't settled, and came out 1.57 eV above the valence-band top and 4.21 eV below the conduction-band bottom. (−1/−2) lies 4.65 eV above the valence-band top and 1.13 eV below the conduction-band bottom.", "Counting from the valence-band top, the study from r²SCAN's energies, in HSE06's gap of 4.6 eV, has (+1/0) unsettled at 0.49 eV; (0/−1) at 0.75 eV; (−1/−2) at 4.18 eV. That puts (0/−1) 3.89 eV and (−1/−2) 0.46 eV below HSE06's conduction-band bottom. That study's energy at a charge of 0 isn't plain r²SCAN's, whose self-interaction tends to spread a carrier. The trapped hole's energy is taken from its orbital, as calculated in the same structure without that carrier. Not all of that study's levels are settled.", "At a charge of −1, it has 5 O at 1.81 to 1.99 Å, where Ta had 5 O at 1.85 to 2.02 Å. At a charge of −2, with one unpaired electron and 88% of the atoms' spin on one Ti, it has 5 O at 1.86 to 2.06 Å, where Ta had 5 O at 1.85 to 2.02 Å. At a charge of 0, with one unpaired electron and 67% of the atoms' spin on one O, it has 5 O at 1.79 to 2.14 Å, where Ta had 5 O at 1.85 to 2.02 Å. At a charge of +1, it has 5 O at 1.76 to 2.03 Å, where Ta had 5 O at 1.85 to 2.02 Å, and lies 0.4 Å off the site, and one O atom has moved 0.9 Å off its site, and two O have formed a bond of 1.50 Å.", "At a charge of −2, DD-RSH-CAM leaves a force of 1.9 eV/Å, net of any in the perfect cell, on an atom, so that state might gain up to some tenths of an eV by relaxing. With self-interaction taken out, the study in r²SCAN traps a hole 0.75 eV from the valence-band top, at a charge of 0. Methods can differ by half an eV or more on such a carrier, even on one structure.", "The remaining notes are on the crystal's structure and ground state.", "The crystal lies 56 meV per atom above another structure of this formula, one built by analogy with a form of Nb₂O₅, in space group C2/c.", "Another structure of this formula, one from the Materials Project in space group C2/m, lies 42 meV per atom below the crystal."]}, "run_times": {"this_property": ["Our DFT code, r²SCAN DFPT permittivity and Born charges with their ground state (21 atoms, 48 k-points, further k-points of its own for the field's response): 20 s on 16 vCPUs (AMD EPYC).", "Our DFT code, RPA@r²SCAN dielectric matrix at one q-point with its ground state (21 atoms, 4 k-points, 1,120 empty bands, 150 eV screening cutoff): 36 s on 16 vCPUs (AMD EPYC).", "Our DFT code, DD-RSH-CAM single point (21 atoms, 3×3×3 k-mesh): 98 s on 16 vCPUs (AMD EPYC).", "Our DFT code, DD-RSH-CAM's screened stand-in single point with band energies (21 atoms, 3×3×3 k-mesh, bands at 6 k-points): 2.8 min on 16 vCPUs (AMD EPYC).", "Our DFT code, r²SCAN single point (21 atoms, 48 k-points): 16 s on 4 vCPUs (AMD EPYC).", "Our DFT code, HSE06 single point with band energies (21 atoms, 3×3×3 k-mesh, bands at 6 k-points): 1.9 min on 16 vCPUs (AMD EPYC).", "Our DFT code, r²SCAN single point with band energies (21 atoms, 75 k-points, bands at 4 k-points): 26 s on 4 vCPUs (AMD EPYC).", "Our DFT code, r²SCAN DFPT Γ-point phonons, permittivity and Born charges with their ground state (21 atoms, 48 k-points, further k-points of its own for the field's response): 69 s on 16 vCPUs (AMD EPYC).", "pydefect, finite-size charge corrections, 25 runs: 2 to 4 s each on 4 vCPUs, summing to 66 s.", "pydefect, finite-size charge corrections, 3 runs: 4 to 8 s each on 16 vCPUs (AMD EPYC), summing to 17 s.", "Our DFT code, DD-RSH-CAM single point of a supercell, 6 runs (84 atoms, 1 k-point): from 9.8 min to 66 min (spin-polarised) on 4 vCPUs (Intel Xeon), summing to 3.0 h.", "Its runs, timed or not, include those on the perfect crystal, and the semilocal search for the defect's structures."]}}